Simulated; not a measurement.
{"formula": "Fe3Ge2O8", "space_group": "P2_1/c", "property": "refractive index and optical absorption", "method": {"name": "r²SCAN+U by independent particles, moved to HSE06's gap, without excitons, local fields, phonons or spin–orbit coupling", "program": "dft", "known_error": "We have no test on magnets, and in our tests on 54 other crystals with direct gaps over 1.2 eV, it missed the refractive index measured below the gap by 3% on average."}, "notes": ["Those differ slightly, which adds to the error of any difference between the runs, and can by itself fail a check.", "In a magnet one shift for all transitions is crude, and those within an ion's own shell, which colour many such crystals, are missing.", "The onsets share the error of HSE06's gap. In our tests on 44 magnetic insulators of 3d metals, HSE06 missed the measured gap, mostly an edge of absorption, by 0.7 eV on average, and was usually too wide.", "Coordinates of k are in the reciprocal axes of the conventional cell.", "The remaining notes are on the crystal's structure and ground state.", "In our tests on oxides, the gap in r²SCAN with a U missed measured ones by 0.5 eV on average, and was about as often too wide as too narrow.", "r²SCAN+U can choose the wrong magnetic order, or give one to a crystal that really has none."], "structure": {"cell": {"a": 8.548, "b": 8.336, "c": 9.215, "beta": 117.65}, "sites": [["Fe", "4e", 0.07, 0.143, 0.1052], ["Fe", "4e", 0.1959, 0.6161, 0.8721], ["Fe", "4e", 0.3447, 0.6151, 0.6405], ["Ge", "4e", 0.2176, 0.5204, 0.2323], ["Ge", "4e", 0.3698, 0.2496, 0.4865], ["O", "4e", 0.0492, 0.1214, 0.6331], ["O", "4e", 0.0871, 0.5985, 0.6275], ["O", "4e", 0.1701, 0.6385, 0.3671], ["O", "4e", 0.2027, 0.1195, 0.3589], ["O", "4e", 0.2915, 0.6291, 0.1153], ["O", "4e", 0.297, 0.1315, 0.0993], ["O", "4e", 0.405, 0.1066, 0.8585], ["O", "4e", 0.4345, 0.6532, 0.8869]], "relaxed_in": "r²SCAN+U (U = 2.5 eV on Fe)", "starting_structure": "a measured one from the Crystallography Open Database"}, "values": {"refractive_index_at_long_wavelengths": 2.07, "electronic_permittivity": 4.28, "refractive_index_at_589_nm": 2.0, "refractive_index_at_589_nm_by_polarisation": {"at 23° from c": 1.78, "along b": 2.11, "at 51° from a": 2.17}, "birefringence_at_long_wavelengths": 0.072, "birefringence_at_589_nm": 0.388, "abbe_number": null, "onset_of_direct_absorption_at_1_per_μm_eV": 1.91, "onset_above_band_gap_eV": 0.14, "onset_of_direct_absorption_at_10_per_μm_eV": 3.29, "direct_absorption_at_589_nm_per_μm": 6.7, "efficiency_of_an_ideal_solar_cell_0.5_μm_thick_by_direct_absorption_percent": 13.9}, "ground_state": {"method": "r²SCAN+U", "program": "dft", "energy_above_hull_meV_per_atom": 14, "magnetic_order": "ferrimagnetic"}, "notes_on_the_results": {"notes": ["Every transition is moved up by 0.54 eV, which makes the least direct gap 1.91 eV, as in HSE06. The band gap in HSE06 is 1.77 eV, and without a phonon or the flip of a spin nothing is absorbed between the two.", "The transition across r²SCAN+U's least direct gap, at a point near k = (0, 0.3, 0), is weak: its Kane energy 2|p|²/m is 0.04 eV, as a mean over polarisations. Several states lie at each end, and the Kane energy is summed over those at one end. The first transition at that point whose mean Kane energy is 1 eV or more lies 2.77 eV higher.", "The polarisations' onsets lie close together: their spread, from where one reaches 1 per μm to where all do, is 0.07 eV.", "Up to 9 eV, the mean ε₂, smoothed, has peaks of 1.1 at 2.1 eV, 1.0 at 3.3 eV and 3.7 at 5.1 eV.", "Light of 589 nm lies above the direct gap, so the index there is the real part of a complex one, which we haven't tested and which can change fast with the wavelength. The mean index doesn't rise from 656 nm to 486, where it is 2.34 and 2.14, so it has no Abbe number.", "Sunlight (AM1.5G) offers 20.6 mA/cm² above the band gap of 1.77 eV, of which a film 500 nm thick on a mirror, with no reflection at its front, absorbs 10.4 by direct transitions. With only the radiative loss of a perfect absorber with that gap, a film's efficiency would be 13.9%."]}, "run_times": {"this_property": ["HSE06 single point with band energies (52 atoms, 12 k-points, bands at 8 k-points, spin-polarised): 2.7 min on 32 vCPUs (AMD EPYC).", "PBEsol+U single point, 2 runs (52 atoms, 6 k-points, spin-polarised): 39 to 46 s each on 4 vCPUs (AMD EPYC).", "PBEsol+U search for the lowest filling of the orbitals (52 atoms, 6 k-points, spin-polarised, light settings): 81 s on 16 vCPUs (AMD EPYC).", "HSE06 single point with band energies (52 atoms, 12 k-points, bands at 8 k-points, spin-polarised): 19 min on 32 vCPUs (AMD EPYC).", "r²SCAN+U single point with independent-particle optics, 2 runs (52 atoms, 72 k-points, spin-polarised): 4.8 min (1 k-point for the optics, 124 empty bands) and 38 min (195 empty bands) on 16 vCPUs (AMD EPYC).", "Together these used 23 vCPU-hours."]}}